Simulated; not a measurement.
{"formula": "Cs2RbInP2", "space_group": "Ibam", "property": "point defect", "of": {"defect": "interstitial P"}, "method": {"name": "r²SCAN+rVV10 supercell at one k-point, searched from several starting structures in PBEsol, corrected for its size, and set against HSE06's band edges", "program": "VASP 6.6.1, with our DFT code for the band edges and the permittivity, our DFT code for the search for higher spins, and pydefect 0.10.1 for the correction"}, "notes": ["Charges from +3 to −3 were calculated, in a supercell of 48 atoms whose images lie 10.4 Å apart. There, at one mean-value k-point, away from Γ, VASP relaxed 23 defect structures with PBEsol, and then, with r²SCAN+rVV10, the best at each charge that the defect held. A relaxation stops, often at its first step in the second functional, once it is predicted to gain under 4 meV more in the first or 8 meV in the second, and that gain is counted. One that runs out of steps may have up to 50 meV left. The size correction (after Kumagai and Oba) uses a static permittivity of 9.5 to 14.1 by axis.", "The remaining notes are on the crystal's structure and ground state.", "The gap in r²SCAN+rVV10 is typically 20 to 30% too narrow, by our tests."], "caution": "Some of these results are doubtful; see the notes after them.", "values": {"host_band_gap_eV": 1.55, "stable_charges": [2, 1, 0, -1], "further_charges_may_be_stable": true, "transition_levels": [{"charges": "+2/+1", "above_valence_band_eV": null, "below_conduction_band_eV": null}, {"charges": "+1/0", "above_valence_band_eV": 0.38, "below_conduction_band_eV": 1.18}, {"charges": "0/-1", "above_valence_band_eV": 1.26, "below_conduction_band_eV": 0.29}], "formation_energy_with_fermi_level_at_valence_band_top_eV": {"+2": null, "+1": 0.52, "0": 0.9, "-1": 2.16}, "formation_energy_with_fermi_level_in_mid_gap_eV": 0.9, "growth_for_these_energies": {"favours_the_defect": "most", "chemical_potentials_from_elements_at_0_K_eV": {"P": -0.7}, "in_equilibrium_with": ["solid Cs₂P₃ from the Materials Project", "solid RbInP (structure by analogy)"]}, "opposite_growth": {"chemical_potentials_from_elements_at_0_K_eV": {"P": -1.24}, "in_equilibrium_with": ["solid Cs₂In₃ from the Materials Project", "solid Cs₆InP₃ (structure by analogy)", "solid Rb₆InP₃ (structure by analogy)"], "adds_to_formation_energy_eV": 0.54}, "unpaired_electrons": {"+2": 1, "+1": 0, "0": 1, "-1": 0}, "capture_of_a_carrier": {"charge_before": 1, "captures": "electron", "zero_phonon_line_eV": 1.18, "relaxation_energy_eV": null, "mean_phonon_energy_meV": null, "huang_rhys_factor": null, "classical_barrier_to_nonradiative_capture_eV": null, "emission_peak_if_radiative_eV": null, "emission_width_at_300_K_eV": null}}, "structure": {"cell": {"a": 7.793, "b": 15.658, "c": 6.931}, "sites": [["Cs", "8j", 0.2345, 0.3218, 0], ["Rb", "4a", 0, 0, 0.25], ["In", "4b", 0.5, 0, 0.25], ["P", "8j", 0.1808, 0.5909, 0]], "relaxed_in": "r²SCAN+rVV10", "starting_structure": "a calculated one from the Alexandria database"}, "ground_state": {"method": "r²SCAN+rVV10", "program": "our DFT code", "energy_above_hull_meV_per_atom": 0, "magnetic_order": "none"}, "notes_on_the_results": {"notes": ["Aligned by the mean electrostatic potential, HSE06's valence-band top lies 0.30 eV below r²SCAN+rVV10's, and its conduction-band bottom 0.11 eV above r²SCAN+rVV10's, whose gap is 1.14 eV with the supercell's settings. Unless it is said below, a deep level stays put while those edges move, so its depth changes by that edge's shift.", "At a charge of −1, it has 1 P at 2.14 Å, and one P atom has moved 0.9 Å away from it. At a charge of 0, with one unpaired electron and 76% of the atoms' spin on two P, it has 1 P at 2.08 Å. At a charge of +1, it has 2 P at 2.26 Å, and 2 Cs atoms have moved 0.7 Å away from it. At a charge of +2, with one unpaired electron and 37% of the atoms' spin on one P, it has 2 P at 2.19 Å, and 2 Cs atoms have moved 0.7 Å away from it.", "From its element at 0 K, whatever else that would form, it costs 0.70 eV less.", "Where a closed shell's last filled and first empty orbitals lay close in energy and were at least partly localised, our DFT code relaxed it in r²SCAN+rVV10 both without spin and as a triplet. For the charge of +3, where they lay 0.04 eV apart, the triplet puts a hole into the valence band, and so isn't counted as a state of the defect; its total energy is 0.08 eV lower than the closed shell's. With the true, wider gap the defect might hold such a triplet, so the spin at +3 is unsure in r²SCAN+rVV10. No state with opposed spins and no net moment was sought.", "At a charge of +1 the defect can capture an electron from the conduction-band bottom, which frees 1.18 eV. The energy that the atoms then give to phonons is uncertain, since before they move the captured carrier may lie partly in a band, so it isn't given, and nor is what follows from it. Any error in HSE06's gap passes into these energies.", "That near the valence-band top, and at so high a charge, (+2/+1) may not lie in the gap at all, given the error of the correction for the cell's size. Not every starting structure settled in the search for a distortion that traps a hole at a charge of −1, so a lower state at a charge of 0 may have been missed.", "This method gives each carrier all of its band edge's move from r²SCAN to HSE06, or none of it, though a carrier may really take a part. Carriers that several atoms near the defect share are given none, which may leave the calculated state too low at a charge of +3, +2 and 0. So the energy at a charge of +3 turns on that, and isn't settled.", "These further numbers aren't settled. At a charge of 0 the search for a trapped hole found one that is bound by 1.29 eV, but without the hole that structure relaxes in PBEsol to 0.11 eV below the counted one at −1. The distortion that traps the hole costs 0.25 eV, so that its light would peak at 0.01 eV.", "These numbers aren't settled, and are only for information. With the Fermi level at the valence-band top, the formation energy came out at 0.60 eV at a charge of +3.", "The level (+2/+1) lies inside r²SCAN's own valence band, and would leave the gap if it moved with that edge to HSE06's. The charge +1 is stable by only 0.11 eV, which is within this method's error, so it may not be stable at all. Each charge's spin was chosen at a k-point that splits degenerate levels, and in PBEsol unless another came close there or a triplet was run as above, so a higher one may be the true one. Only its likeliest places were calculated, so a lower one may have been missed. Only the nearest neighbours are listed, so longer bonds may be left out.", "At one or more charges, the potentials at the distant atoms, on which the correction for the supercell's size is aligned, disagree among themselves. So that correction is unusually uncertain there, and the values that it's likeliest to spoil aren't given."], "on_the_method": {"known_error": "This sort of defect wasn't checked systematically, but donors' levels deeper than 0.1 eV were 0.4 eV from measured ones on average, and anion vacancies' 0.6 eV; formation energies were 0.5 eV off for Schottky and Frenkel pairs, nearly all in halides, and a like calculation of neutral oxygen vacancies was 0.8 eV off."}}, "run_times": {"this_property": ["Our DFT code, r²SCAN single point, 2 runs (12 atoms): 11 s (24 k-points) and 16 s (96 k-points) on 4 vCPUs (Intel Xeon).", "Our DFT code, r²SCAN single point with band energies, 3 runs (12 atoms): from 14 s (48 k-points, bands at 4 k-points) to 22 s (24 k-points, bands at 30 k-points) on 4 vCPUs (Intel Xeon), summing to 52 s.", "Our DFT code, HSE06 single point with band energies (12 atoms, 32 k-points, bands at 2 k-points): 1.7 min on 16 vCPUs (AMD EPYC).", "Our DFT code, r²SCAN DFPT Γ-point phonons, permittivity and Born charges with their ground state (12 atoms, 48 k-points, further k-points of its own for the field's response): 43 s on 16 vCPUs (AMD EPYC).", "pydefect, finite-size charge corrections, 33 runs: 2 to 6 s each on 4 vCPUs, summing to 1.7 min.", "Our DFT code, r²SCAN+rVV10 relaxation of a supercell's atoms, to compare its spins, 2 runs (49 atoms, 1 k-point, 3 steps): 66 s and 2.6 min (spin-polarised) on 4 vCPUs (Intel Xeon).", "Its runs, timed or not, include those on the perfect crystal, and any on an element, but not those behind its hull of competing phases."]}}